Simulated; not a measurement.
{"formula": "Rh2HfGe", "space_group": "I4/mmm", "property": "Bader charges", "method": {"name": "r²SCAN, with Bader's analysis of the density", "program": "our DFT code", "known_error": "In our tests on over 100 crystals, our DFT code's and VASP's mean charges of an element differed by 0.01 e in the median, and by about 0.3 e at most, in perchlorates, where our DFT code's match a calculation with all the electrons."}, "notes": ["A Bader charge is not an oxidation state: in a salt it's usually smaller, and in an alloy it also counts how the atoms share the space.", "Our own script averages the atoms' charges, and gives any maximum of the density on a bond between two like atoms of a non-metal or metalloid to those atoms.", "Electrons between the atoms, as in an electride, count as an atom's unless the density has a maximum there.", "The values leave out spin–orbit coupling."], "caution": "The crystal's structure or ground state is in some doubt; see the notes after the results.", "structure": {"cell": {"a": 4.058, "c": 7.434}, "sites": [["Rh", "4d", 0, 0.5, 0.25], ["Hf", "2a", 0, 0, 0], ["Ge", "2b", 0, 0, 0.5]], "relaxed_in": "r²SCAN", "starting_structure": "a calculated one from the Alexandria database"}, "values": {"mean_charges_e": {"Rh": -0.79, "Hf": 1.71, "Ge": -0.13}, "mean_basin_volumes_Å3": {"Rh": 17.1, "Hf": 12.0, "Ge": 15.0}}, "ground_state": {"method": "r²SCAN", "program": "our DFT code", "energy_above_hull_meV_per_atom": 69, "magnetic_order": "none"}, "notes_on_the_results": {"notes": ["The remaining notes are on the crystal's structure and ground state.", "Another structure of this formula, one from OQMD in space group Cmcm, lies 21 meV per atom below the crystal."]}, "run_times": {"this_property": ["Our DFT code, r²SCAN single point with Bader charges (4 atoms, 3,456 k-points): 21 s on 4 vCPUs (AMD EPYC)."]}}